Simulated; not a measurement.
{"material": "amorphous Al₂SiO₅", "defect": "In in place of Al", "method": "These results are calculated by density functional theory, in the hybrid HSE06 unless a key names another functional. The film is modelled by 6 periodic cells, with no surface, which were chosen from 8 for a low energy, a wide gap and few dangling bonds. First the learned potential PET-MAD-S 1.6 quenched them from the melt at about 70 K/ps, with springs to keep hot anions from pairing. r²SCAN then aged each by keeping whichever of over 100 local disturbances lowered it, and r²SCAN+rVV10 relaxed it to zero stress. Plain r²SCAN then relaxed its atoms once more. Each site is a random Al atom of a cell. The film only relaxes about the defect, and isn't melted or annealed with it, so an impurity that was there during growth may be bonded otherwise. Our plane-wave PAW DFT code relaxed each charge at fixed volume and spin, first in r²SCAN (500 eV) from distorted starts and from the neighbouring charges' structures, and then in HSE06 (450 eV) from the best of those, at the k-point (¼, ¼, ¼), with Γ too for the band edges. Spin–orbit coupling and zero-point motion are left out. Charged cells have Kumagai and Oba's correction, and vertical levels that of Gake et al., both in our own code, with the film's dielectric constants from perturbation theory in r²SCAN, at Γ in one to three of its cells.", "known_error": "In our tests, mostly on vacancies, H and main-group guests in oxides and nitrides, a site's thermodynamic level in HSE06 moved by 0.05 eV in VASP at the same structures (root mean square), by 0.2 in a cell four times as large, and by 0.2 with 60% more starts, which moved a mean of six sites by 0.1. Most hardly moved, and a few by 1 eV or more. Those starts moved HSE06's vertical levels by 0.4 eV, and formation energies in both HSE06 and r²SCAN by 0.2, apart from two sites in Si₃N₄. Where we compared them, HSE06's gaps of such cells lay from about 1.5 eV under measured ones (SiO₂ and AlN) to about 1 over (Nb₂O₅), so whether a level near an edge is in a real film's gap isn't settled.", "check_against_measurements": "In HSE06, eleven vertical levels in amorphous oxides were 0.9 eV from measured absorption, photoemission and detrapping energies (root mean square), which misses our bar of 0.6, though an absorption also has the attraction that these leave out. The error in a change was 1.2 eV, against 2.1 for predicting none. HSE06's thermodynamic levels in two silicate glasses failed against redox potentials in melts: under 80% of pairs were in order, and changes were worse than predicting none. A melt compensates each charge and these cells don't, and the errors follow the defect's charge, by about 1 eV for each unit.", "warnings": ["Some of these results are doubtful; see the notes after them."], "definitions": "A level is the Fermi level at which two relaxed charges are equal in energy, whatever barrier lies between them. A vertical level keeps the atoms of its first charge, and has no attraction between electron and hole. Each method's edges are its own highest filled and lowest empty levels of the same cell with nothing added. They can be tail states, and they and the film's own traps can lie on the miscoordinated atoms that a fast quench leaves. U is the level at which a charge gains an electron less that at which it loses one. It is given only at sites where every carrier is on or beside the defect, and the spin on the In changes in both steps with no bond between anions made or broken, so its mean needn't be the difference of the mean levels. A carrier counts as spread if under about half of it lies in a sphere of 15 atoms' volume. So small a cell can't hold a shallow, hydrogen-like state. A state with no unpaired electron is spin-restricted. Each method has its own state of each charge, which is the lowest that it found, except that one with a spread carrier has to be 0.7 eV lower to count, and one with a carrier trapped elsewhere 0.5 eV. Charges that weren't tried can be lower, as the film itself can trap further carriers. A bond is any contact within 0.45 Å of the covalent radii's sum that no third atom bridges at over 80°. Formation energies have the Fermi level at the method's own valence edge, and exchange atoms with tetragonal In and fcc Al. They leave out what the glass itself gained, where undoing the defect shows a gain. If the In held all the change, its formal valence would be the charge plus 3. An atom's spin or share is that in its Voronoi cell.", "charges_tried": ["+1", "0", "−1", "−2"], "site": "3 of 6", "place_angstrom": [6.52, 4.99, 7.15], "bonds_of_the_Al_that_was_there_in_r2scan": "O at 1.75, O at 1.81, O at 1.89, O at 1.94, O at 2.03 Å", "the_host_cells_atoms_by_number_of_bonds_in_r2scan": {"Al": {"4": 16, "5": 12}, "O": {"2": 29, "3": 41}, "Si": {"4": 13, "5": 1}}, "structure_before_relaxing_made_from_the_r2scan_host": {"lattice_angstrom": [[10.836, -0.052, -0.068], [-0.042, 11.033, 0.379], [-0.039, 0.373, 11.604]], "positions_angstrom": {"Al1": [4.49, 10.91, 2.69], "Al2": [7.6, 1.71, 7.31], "Al3": [3.92, 1.87, 10.89], "Al4": [9.33, 0.58, 4.63], "Al5": [1.07, 10.72, 7.01], "Al6": [8.08, 1.33, 10.91], "Al7": [3.64, 9.95, 5.71], "Al8": [3.08, 2.95, 3.03], "Al9": [7.51, 7.66, 7.08], "Al10": [2.18, 7.51, 7.16], "Al11": [1.83, 11.22, 3.83], "Al12": [6.96, 8.62, 1.97], "Al13": [2.19, 4.21, 10.55], "Al14": [5.76, 9.87, 7.3], "Al15": [10.49, 7.97, 8.12], "Al16": [3.35, 7.99, 3.95], "Al17": [9.15, 9.67, 6.65], "Al18": [3.69, 4.76, 7.68], "Al19": [0.63, 6.58, 3.05], "Al20": [6.01, 3.89, 3.07], "Al21": [1.27, 1.67, 9.15], "Al22": [0.73, 4.82, 7.98], "Al23": [4.48, 9.98, 11.96], "Al24": [3.67, 1.08, 7.48], "Al25": [9.79, 9.84, 0.86], "Al26": [8.98, 8.54, 3.68], "Al27": [6.01, 0.95, 4.86], "O28": [10.24, 7.44, 3.68], "O29": [5.06, 4.54, 6.18], "O30": [5.78, 8.12, 7.89], "O31": [2.93, 9.26, 12.14], "O32": [4.68, 3.32, 11.36], "O33": [6.28, 11.39, 8.22], "O34": [3.66, 9.77, 3.82], "O35": [6.63, 1.58, 10.04], "O36": [5.32, 7.27, 10.34], "O37": [10.09, 2.98, 1.81], "O38": [1.07, 9.0, 7.48], "O39": [0.77, 4.08, 6.37], "O40": [5.44, 10.29, 5.57], "O41": [0.46, 4.22, 11.29], "O42": [1.55, 10.29, 2.42], "O43": [3.02, 5.22, 11.67], "O44": [6.98, 7.52, 0.69], "O45": [7.69, 6.14, 8.09], "O46": [8.68, 1.22, 3.03], "O47": [7.25, 7.9, 3.64], "O48": [4.18, 0.28, 0.52], "O49": [7.74, 1.16, 5.55], "O50": [2.31, 2.41, 10.42], "O51": [10.23, 0.45, 0.96], "O52": [0.27, 0.42, 9.72], "O53": [9.72, 9.72, 8.47], "O54": [9.01, 9.88, 4.8], "O55": [10.26, 11.16, 6.45], "O56": [3.3, 7.43, 8.5], "O57": [2.97, 8.24, 5.68], "O58": [4.37, 3.88, 2.26], "O59": [5.69, 5.25, 0.71], "O60": [5.45, 10.11, 10.52], "O61": [1.9, 0.93, 7.68], "O62": [3.3, 1.22, 3.03], "O63": [0.28, 3.15, 8.94], "O64": [5.45, 9.47, 1.87], "O65": [0.24, 5.54, 1.71], "O66": [1.48, 5.52, 4.14], "O67": [8.82, 10.72, 10.93], "O68": [1.76, 3.27, 1.99], "O69": [2.75, 5.69, 6.45], "O70": [9.67, 4.9, 9.25], "O71": [4.7, 1.49, 6.03], "O72": [7.65, 5.92, 10.69], "O73": [6.75, 6.55, 5.87], "O74": [0.23, 9.13, 12.43], "O75": [4.26, 1.16, 9.24], "O76": [7.45, 0.59, 0.84], "O77": [3.0, 3.52, 4.79], "O78": [11.04, 1.0, 3.51], "O79": [6.07, 0.63, 3.05], "O80": [3.57, 3.02, 7.27], "O81": [3.94, 10.32, 7.51], "O82": [6.73, 5.32, 3.59], "O83": [9.31, 7.89, 6.76], "O84": [5.51, 2.81, 4.39], "O85": [8.62, 9.25, 2.06], "O86": [2.08, 10.88, 5.56], "O87": [7.45, 9.45, 6.97], "O88": [6.99, 2.94, 2.04], "O89": [8.87, 1.14, 8.38], "O90": [9.55, 7.43, 9.52], "O91": [2.03, 7.73, 2.71], "O92": [0.68, 6.58, 7.8], "O93": [9.08, 2.73, 10.78], "O94": [2.31, 4.74, 8.9], "O95": [7.19, 3.38, 7.35], "O96": [5.13, 5.57, 8.38], "O97": [4.78, 7.05, 3.93], "Si98": [5.76, 0.45, 9.37], "Si99": [4.46, 3.11, 5.73], "Si100": [4.83, 7.16, 8.81], "Si101": [6.31, 6.68, 4.28], "Si102": [10.15, 1.42, 2.19], "Si103": [8.62, 6.16, 9.44], "Si104": [10.14, 3.61, 10.1], "Si105": [9.62, 10.96, 9.47], "Si106": [6.41, 6.71, 11.4], "Si107": [1.71, 8.96, 1.54], "Si108": [1.9, 4.72, 5.42], "Si109": [0.46, 4.01, 1.42], "Si110": [4.44, 4.26, 0.63], "Si111": [7.24, 1.39, 2.17], "In112": [6.52, 4.99, 7.15]}}, "gap_in_hse06_ev": 5.9, "gap_in_r2scan_ev": 4.75, "levels": [{"charges": "+1/0", "above_valence_edge_in_hse06_ev": 0.37, "below_conduction_edge_in_hse06_ev": 5.53, "above_valence_edge_in_r2scan_ev": -0.38, "notes_on_hse06": ["Here the spin changes on the atoms beside the In, and hardly on the In itself."]}, {"charges": "0/−1", "above_valence_edge_in_hse06_ev": 3.93, "below_conduction_edge_in_hse06_ev": 1.97, "above_valence_edge_in_r2scan_ev": 3.02}, {"charges": "−1/−2", "above_valence_edge_in_hse06_ev": 3.55, "below_conduction_edge_in_hse06_ev": 2.35, "above_valence_edge_in_r2scan_ev": 2.74}, {"charges": "0/−2", "above_valence_edge_in_hse06_ev": 3.74, "below_conduction_edge_in_hse06_ev": 2.16, "above_valence_edge_in_r2scan_ev": 2.88}], "vertical_levels": [{"from_charge": "+1", "to_charge": "0", "above_valence_edge_in_hse06_ev": 2.75, "below_conduction_edge_in_hse06_ev": 3.15}, {"from_charge": "−1", "to_charge": "0", "above_valence_edge_in_hse06_ev": 1.49, "below_conduction_edge_in_hse06_ev": 4.41}, {"from_charge": "−1", "to_charge": "−2", "above_valence_edge_in_hse06_ev": 5.48, "below_conduction_edge_in_hse06_ev": 0.43}, {"from_charge": "−2", "to_charge": "−1", "above_valence_edge_in_hse06_ev": 1.46, "below_conduction_edge_in_hse06_ev": 4.44}], "u_by_charge_in_hse06_ev": {"−1": -0.38}, "states_in_hse06": [{"charge": "+1", "unpaired_electrons": 1, "carriers": "on or beside the defect", "lowest_of_the_charges_tried_at_fermi_levels": "below 0.37 eV", "formation_energy_in_r2scan_ev": 4.14, "correction_included_in_hse06_ev": 0.38, "bonds_of_the_added_In": "O at 1.92, O at 2.11, O at 2.11, O at 2.12, O at 2.21 Å", "atoms_with_most_spin": [{"atom": "O29", "spin": 0.62, "from_the_added_atom_angstrom": 2.1, "bonds": "Si at 1.66, In at 2.11 Å"}, {"atom": "O80", "spin": 0.35, "from_the_added_atom_angstrom": 3.3, "bonds": "Si at 1.68, Al at 1.79 Å"}], "other_minima": [{"uncorrected_energy_over_this_in_hse06_ev": -0.21, "unpaired_electrons": 1, "carriers": "some trapped elsewhere in the film"}, {"uncorrected_energy_over_this_in_hse06_ev": 0.22, "unpaired_electrons": 1}], "unpaired_electrons_tried_in_either_method": [1], "starts": {"HSE06": 3, "r²SCAN": 11}, "largest_force_ev_per_angstrom": 0.026, "relaxed_positions_of_atoms_that_moved_over_0.15_angstrom": {"Al2": [7.65, 1.47, 7.3], "Al18": [3.45, 5.19, 7.86], "Al22": [0.56, 4.87, 8.03], "Al24": [3.71, 0.8, 7.53], "O29": [5.03, 4.64, 5.87], "O45": [7.82, 6.34, 8.21], "O56": [3.34, 7.18, 8.37], "O66": [1.35, 5.38, 4.11], "O69": [2.66, 5.77, 6.36], "O71": [4.55, 1.54, 6.14], "O73": [6.84, 6.7, 5.83], "O80": [3.76, 3.53, 7.24], "O81": [3.93, 10.15, 7.5], "O90": [9.78, 7.45, 9.65], "O94": [2.11, 4.79, 8.97], "O95": [7.27, 3.1, 7.37], "Si103": [8.76, 6.27, 9.54], "In112": [6.7, 4.92, 7.13]}}, {"charge": "0", "unpaired_electrons": 0, "lowest_of_the_charges_tried_at_fermi_levels": "above 0.37 eV and below 3.74 eV", "formation_energy_in_r2scan_ev": 3.76, "bonds_of_the_added_In": "O at 1.93, O at 2.05, O at 2.11, O at 2.20, O at 2.21 Å", "unpaired_electrons_tried_in_either_method": [0], "starts": {"HSE06": 2, "r²SCAN": 11}, "largest_force_ev_per_angstrom": 0.036, "relaxed_positions_of_atoms_that_moved_over_0.15_angstrom": {"Al2": [7.67, 1.49, 7.3], "O45": [7.76, 6.36, 8.24], "O72": [7.72, 6.02, 10.79], "O73": [6.83, 6.71, 5.83], "O90": [9.75, 7.44, 9.64], "O95": [7.36, 3.14, 7.38], "Si103": [8.72, 6.27, 9.56], "In112": [6.69, 4.93, 7.11]}}, {"charge": "−1", "unpaired_electrons": 1, "carriers": "on or beside the defect", "formation_energy_in_r2scan_ev": 6.78, "correction_included_in_hse06_ev": 0.08, "bonds_of_the_added_In": "O at 2.20, O at 2.20, O at 2.22, O at 2.27 Å", "atoms_with_most_spin": [{"atom": "In112", "spin": 0.65}], "unpaired_electrons_tried_in_either_method": [1], "starts": {"HSE06": 1, "r²SCAN": 17}, "largest_force_ev_per_angstrom": 0.019, "relaxed_positions_of_atoms_that_moved_over_0.15_angstrom": {"Al2": [7.59, 1.29, 7.26], "Al5": [1.07, 10.93, 7.01], "Al10": [2.23, 8.02, 7.44], "Al16": [3.09, 7.82, 4.07], "Al18": [3.98, 4.72, 7.68], "Al22": [1.25, 5.21, 7.61], "O28": [10.13, 7.33, 3.58], "O29": [5.27, 4.62, 6.28], "O32": [4.79, 3.2, 11.45], "O33": [6.27, 11.17, 8.29], "O34": [3.46, 9.74, 3.82], "O36": [5.32, 7.44, 10.49], "O38": [1.02, 9.3, 7.67], "O39": [0.65, 4.51, 6.11], "O42": [1.56, 10.42, 2.26], "O45": [7.73, 6.27, 8.14], "O49": [7.78, 0.92, 5.49], "O52": [0.33, 0.34, 9.58], "O53": [9.55, 9.7, 8.5], "O56": [3.33, 7.75, 8.72], "O57": [2.9, 8.3, 5.82], "O60": [5.58, 10.09, 10.68], "O61": [1.97, 1.12, 7.63], "O65": [0.47, 5.41, 1.87], "O66": [1.89, 6.18, 4.27], "O68": [1.81, 3.05, 1.78], "O69": [2.82, 5.47, 6.55], "O70": [9.5, 4.86, 9.28], "O71": [4.84, 1.38, 6.05], "O73": [6.8, 6.87, 5.77], "O75": [4.26, 1.0, 9.31], "O77": [2.65, 3.63, 4.51], "O80": [4.07, 2.95, 7.5], "O82": [6.61, 5.39, 3.69], "O84": [5.86, 2.79, 4.61], "O90": [9.68, 7.39, 9.62], "O91": [1.94, 7.88, 2.6], "O92": [0.88, 6.87, 7.85], "O95": [6.76, 2.8, 7.13], "O96": [4.97, 5.67, 8.7], "O97": [4.69, 7.17, 3.97], "Si99": [5.32, 2.98, 6.27], "Si100": [4.81, 7.23, 8.97], "Si101": [6.22, 6.84, 4.25], "Si108": [1.99, 4.88, 5.25], "In112": [7.45, 4.87, 6.47]}}, {"charge": "−2", "unpaired_electrons": 0, "carriers": "on or beside the defect", "lowest_of_the_charges_tried_at_fermi_levels": "above 3.74 eV", "formation_energy_in_r2scan_ev": 9.52, "correction_included_in_hse06_ev": 0.6, "bonds_of_the_added_In": "O at 2.49 Å", "unpaired_electrons_tried_in_either_method": [0, 2], "starts": {"HSE06": 1, "r²SCAN": 23}, "largest_force_ev_per_angstrom": 0.019, "relaxed_positions_of_atoms_that_moved_over_0.15_angstrom": {"Al2": [7.59, 1.31, 7.28], "Al5": [1.07, 10.95, 7.03], "Al10": [2.25, 8.06, 7.48], "Al15": [10.48, 8.09, 8.22], "Al16": [3.1, 7.82, 4.11], "Al18": [4.02, 4.69, 7.58], "Al22": [1.25, 5.25, 7.62], "O28": [10.12, 7.32, 3.57], "O32": [4.8, 3.18, 11.46], "O33": [6.27, 11.15, 8.29], "O34": [3.46, 9.75, 3.84], "O36": [5.41, 7.41, 10.43], "O38": [1.04, 9.33, 7.71], "O39": [0.61, 4.55, 6.12], "O42": [1.57, 10.44, 2.26], "O43": [3.08, 5.07, 11.66], "O45": [7.77, 6.34, 8.24], "O49": [7.8, 0.88, 5.53], "O52": [0.35, 0.3, 9.56], "O53": [9.52, 9.7, 8.51], "O54": [9.14, 9.79, 4.77], "O56": [3.33, 7.79, 8.78], "O57": [2.91, 8.33, 5.85], "O60": [5.58, 10.06, 10.7], "O61": [1.99, 1.16, 7.62], "O63": [0.21, 3.01, 9.02], "O65": [0.5, 5.41, 1.88], "O66": [1.88, 6.2, 4.29], "O68": [1.82, 3.03, 1.78], "O69": [2.77, 5.49, 6.57], "O72": [7.75, 6.03, 10.81], "O73": [6.87, 6.79, 5.75], "O75": [4.24, 0.94, 9.33], "O77": [2.56, 3.64, 4.49], "O80": [4.17, 2.93, 7.62], "O82": [6.62, 5.42, 3.56], "O84": [6.03, 2.78, 4.59], "O90": [9.77, 7.42, 9.68], "O91": [1.94, 7.9, 2.63], "O92": [0.9, 6.91, 7.85], "O95": [6.8, 2.82, 7.13], "O96": [4.91, 5.65, 8.66], "O97": [4.7, 7.17, 4.01], "Si99": [5.41, 3.03, 6.26], "Si103": [8.7, 6.25, 9.53], "Si108": [1.96, 4.89, 5.26], "In112": [8.25, 4.76, 6.15]}}], "notes_on_the_results": {"warnings": ["HSE06 often shares a hole between two O in silica, as at five of our six sites of Al there, where spin resonance finds it on one."]}}